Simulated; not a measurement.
{"formula": "Y3VPt12", "space_group": "P4/mmm", "property": "magnetic moments under pressure", "method": {"name": "r²SCAN, from cells of slightly less and more volume with the shape and atoms relaxed, at 0 K", "program": "dft", "known_error": "In our tests of r²SCAN on three strongly magnetic metals, the net moment's fall with pressure was within 12% of the measured one in two of them, but three times too small in YFe₂, and in 29 crystals whose d ln m/d ln V was 1 or more, another meta-GGA found no magnetic order in half, and typically differed by a factor of two in the rest."}, "notes": ["The values leave out spin–orbit coupling.", "The remaining notes are on the crystal's structure and ground state.", "r²SCAN can give a metal moments that are too large, or that the real one lacks, and can choose the wrong order."], "caution": "The crystal's structure or ground state is in some doubt; see the notes after the results.", "structure": {"cell": {"a": 4.043, "c": 16.22}, "sites": [["Y", "1a", 0, 0, 0], ["Y", "2g", 0, 0, 0.2546], ["V", "1b", 0, 0, 0.5], ["Pt", "1c", 0.5, 0.5, 0], ["Pt", "1d", 0.5, 0.5, 0.5], ["Pt", "2h", 0.5, 0.5, 0.2578], ["Pt", "4i", 0, 0.5, 0.1284], ["Pt", "4i", 0, 0.5, 0.3871]], "relaxed_in": "r²SCAN", "starting_structure": "a calculated one from the Alexandria database"}, "values": {"log_moment_slope_with_log_volume": 2.85, "hydrostatic_bulk_modulus_GPa": 198}, "ground_state": {"method": "r²SCAN", "program": "dft", "energy_above_hull_meV_per_atom": 11, "magnetic_order": "ferromagnetic", "kind_of_order_is_decided_in_this_method": false}, "notes_on_the_results": {"notes": ["With 2% less and more volume (steps of 0.02 in ln V), and the shape and atoms relaxed, in the same magnetic order, the pressure changes by +4.17 and −3.75 GPa, which is a bulk modulus of 198 GPa. Each 1% of volume changes a by 0.33% and c by 0.33%.", "The integral of the spin density's size, which is 0.13 μB per atom, changes by −5.66% when squeezed and by +5.72% when stretched, so d ln m/d ln V is 2.85. The net moment changes by −0.045 and +0.049 μB per formula unit.", "The remaining notes are on the crystal's structure and ground state.", "The magnetic order is undecided, since the lowest states are too close to rank with confidence."]}, "run_times": {"this_property": ["r²SCAN relaxation in a fixed cell, 5 runs (16 atoms, 324 k-points, spin-polarised): from 16 s (1 step) to 1.8 min (4 steps) on 16 vCPUs, summing to 4.6 min."]}}